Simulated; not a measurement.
{"defect": "interstitial O", "place": "1.3 Å into the amorphous Al₂SiO₅ from interface 2, the N face, (000-1), of GaN under Al₂SiO₅", "stack": "Al₂SiO₅ on GaN(0001)", "series": ["interstitial O in a stack of Al₂SiO₅ on GaN(0001), by its depth at interface 2, the N face, (000-1), of GaN under Al₂SiO₅"], "model": "The clean cell has 275 atoms and is 11.5 × 11.5 Å in the plane. It repeats 13 Å of GaN and 11 Å of amorphous Al₂SiO₅, with no vacuum. The cell is a periodic stack of 13 Å of GaN(0001), at its own r²SCAN lattice in the plane, and 11 Å of amorphous Al₂SiO₅, of about 2.8 g/cm³. The channel's two faces have 14 Ga–O, 7 N–Al, 5 N–Si, 3 N–H and 1 Ga–H bonds. The film has just enough oxygen to close every shell. The learned potentials NEP89 and PET-MAD melted the film and cooled it over about 110 ps, with restraints that kept the faces' chosen bonds, the layers and a small dipole, and kept it from crystallising. It was chosen from several such quenches for a clean gap and a weak field in the channel, in r²SCAN. r²SCAN made and undid 12 defects in it, to let it settle, and relaxed its atoms and its period. A real interface has many local structures, and this is only one model.", "method": "Plane-wave PAW DFT in our DFT code, with waves that fade out about a cutoff of 510 eV and end at 561, the one k-point (¼, ¼, ¼) and 0.01 eV of Gaussian smearing. The meta-GGA r²SCAN and the screened hybrid HSE06 each relaxed all the atoms, at a fixed lattice. The learned potential PET-MAD, which knows no charge, relaxed 110 starts near this site and proposed 32 forms. Rough neutral single points, and then the relaxed states' orbitals, suggested which charges could be stable with the Fermi level between about -0.9 and 4.8 eV on HSE06's scale below. No charge past ±4 was tried, nor past ±2 in a cell that differs from the clean one only by an O atom or an added H. r²SCAN relaxed the likeliest forms, and some that were built by rule, with the charge +2, +1, 0, −1 or −2. In each charge that it held, it also relaxed any new form among the lowest two that another learned potential found from those forms and 32 or more distortions. That search had two rounds, whose starts and forms are counted together, repeats included. The second had more and other distortions, and handed up to twice as many forms to r²SCAN. HSE06 relaxed the lowest of them and further starts, with the charge +2, +1, 0, −1 or −2. Each charge's lowest state was then solved again, in every functional, with a free spin and a search for lower electronic states. A charge counts only if it stays at the defect. Its periodic images are removed by this study's own solution of Komsa and Pasquarello's model, with a Gaussian charge and a fitted dipole between layers of calculated permittivity, lined up at the far atoms. As a check, HSE06 relaxed each state again in a cell of twice the area, without that search. A layer's band edges are calculated apart, in the same functional on a k-mesh, and lined up by the potential at its inner atoms. They are the bulk material's, and lack a thin layer's confinement, though a monolayer's are those of the lone sheet. A crystal's have r²SCAN's shift from spin–orbit coupling, which nothing else has, and a glass's lie in the tails of its bands. No energy has vibrations or temperature.", "known_errors": "Against 10 measured levels of dangling bonds at Si and SiC under SiO₂, HSE06 was 0.58 eV off on average (28% of the gap). That failed our check, as it did no better between like cases than predicting no change. On Si its +1/0 levels were on average 0.31 eV too low (28%), and its 0/−1 levels 0.13 eV too high (12%). On SiC those of a C adatom over a second-layer C, which may not be the measured centre, were 2.01 eV too high (62%). On the hollow site, which was tried afterwards, its +1/0 level was 0.43 eV too low (13%), and its 0/−1 level 0.92 eV too high (28%). Against 46 measured levels of main-group defects in bulk crystals, placed in the middle of such stacks' channels, HSE06 gave a value for 43, and was 0.13 eV off on average (7% of the gap). That missed our marks, but beat predicting no change between like cases. Against 24 measured levels of transition metals placed likewise, HSE06 was 0.18 eV off on average (13% of the gap). That passed our check. Against 9 measured levels in insulators, which are less surely assigned, HSE06 gave a value for 7, and was 0.54 eV off on average (8% of the insulator's calculated gap), mostly too low. That missed our marks, but beat predicting no change between like cases. Against 36 measured valence offsets at insulators, HSE06 was 0.73 eV off on average (36% of their size), mostly too low. That missed our marks, but beat predicting no change between like cases. HSE06's isotropic hyperfine couplings were a median of 22% from 9 measured ones. That missed our marks, but beat predicting no change between like cases. A 4×4 k-mesh moved r²SCAN's formation energies of seven defects by up to 0.03 eV (about 1%) in a stack on Si that is 12 Å wide, and a Si vacancy's by 0.18 eV (about 5%) in one of 11 Å. The search for forms had one round unless the method says two, and it can miss a lower one, above all in a glass. After one round, a harder search put some charge over 0.1 eV lower in r²SCAN in 18 of 70 random defects, by 0.55 eV on average (19% of those formation energies) and up to 1.3. After two, a third round did so in 8 of 50 others, by 0.47 eV on average (23% of those formation energies) and up to 1.0. A state with fewer than two unpaired electrons had our DFT code's light search for lower electronic states, and its standard one lowered none of 180 such states. In 139 defects, VASP's r²SCAN levels on the same structures differed by 0.02 eV on average (0.8% of the first layer's HSE06 gap).", "notes": ["In HSE06 these atoms have left their sites in the clean stack, by up to 1.8 Å: in charge −2, O264. The energies and levels of such a charge include that rearrangement.", "In HSE06's charge +2 the added atom has displaced one of the stack's own, which leaves O210 as the interstitial. ", "In HSE06's charge +1 and 0 the added atom has pushed one of the stack's own over 2 Å away. The place given is the added atom's, and the trap may lie several Å from it.", "The defect may have further levels in its own layer's wider gap, since a charge whose orbital lies in the bands of GaN can't be kept on it here.", "A level within about 1 eV of an edge of amorphous Al₂SiO₅ may be that of a carrier which the glass traps by itself, beside the defect.", "In charge +2 it lies 0.1 Å into the GaN from interface 2, the N face, (000-1), of GaN under Al₂SiO₅.", "In charge −1 it lies 2.8 Å into the amorphous Al₂SiO₅ from interface 2, the N face, (000-1), of GaN under Al₂SiO₅.", "In charge −2 it lies 3.0 Å into the amorphous Al₂SiO₅ from interface 2, the N face, (000-1), of GaN under Al₂SiO₅.", "At a level outside the gap of GaN, one of the two charges would in time give its carrier to those bands. It stays at the defect here, since this thin cell's gap is wider or its own atoms hold it.", "In the cell of twice the area, the stack rearranged far from the defect in charge +1, so that gives no check."], "conventions": "Edges, levels and orbitals count from each functional's own valence edge of GaN, where that layer comes nearest to the defect. A formation energy has the Fermi level there, and exchanges atoms with O₂ molecules. Atoms keep their numbers in the clean stack. The near atoms' places count from the defect's centre, with z across the layers. Each is at its periodic image nearest that, so a bond may cross the cell's edge. An IAO charge is an atom's charge in our DFT code's intrinsic atomic orbitals. A distortion includes any shift of whole layers against each other, which so small a cell can exaggerate.", "band_edges_eV": {"HSE06": {"GaN": {"valence": 0.0, "conduction": 3.21}, "amorphous Al₂SiO₅": {"valence": -0.93, "conduction": 4.79}}, "HISS": {"GaN": {"valence": 0.0, "conduction": 4.06}, "amorphous Al₂SiO₅": {"valence": -1.17, "conduction": 5.59}}, "TASK": {"GaN": {"valence": 0.0, "conduction": 3.11}, "amorphous Al₂SiO₅": {"valence": -0.75, "conduction": 5.77}}, "r²SCAN": {"GaN": {"valence": 0.0, "conduction": 2.36}, "amorphous Al₂SiO₅": {"valence": -0.69, "conduction": 3.93}}, "G₀W₀ from HSE06, in the bulk crystal, on HSE06's scale, with no like correction to the defect's levels": {"known_error": "G₀W₀'s edges aren't shown to be better than the hybrids'. It has no vertex terms or vibrations, its gap of Si is 1.41 eV, or 26% over the 1.12 measured at room temperature, and a start from r²SCAN made seven crystals' gaps 6 to 15% narrower.", "GaN": {"valence": -0.8, "conduction": 3.11}}}, "lowest held charges as the Fermi level rises through the gap of GaN": {"HSE06": ["+1", "0", "−2"], "HISS": ["+1", "0", "−2"], "TASK": ["0", "−2"], "r²SCAN": ["0", "−2"]}, "charge_transition_levels": [{"charges": "+2/+1", "eV": {"HSE06": -0.59, "HISS": -0.32, "TASK": -0.91}, "against GaN": {"under the valence edge": ["HSE06", "HISS", "TASK"]}, "in_HSE06": {"both_charges_can_be_the_lowest": true, "from the edges of GaN, eV": {"over_valence": -0.59, "under_conduction": 3.8}, "from the edges of amorphous Al₂SiO₅, eV": {"over_valence": 0.34, "under_conduction": 5.37}, "at the fixed atoms of charge +2": {"vertical_level_eV": 0.83, "relaxation_energy_eV": 1.41}}}, {"charges": "+1/0", "eV": {"HSE06": 0.17, "HISS": 0.36, "TASK": -0.35, "r²SCAN": -0.24}, "against GaN": {"in the gap": ["HSE06", "HISS"], "under the valence edge": ["TASK", "r²SCAN"]}, "in_HSE06": {"both_charges_can_be_the_lowest": true, "note": "The two charges differ in their bonds, so the distortion and any relaxation energy include that rebonding, which may have a barrier.", "from the edges of GaN, eV": {"over_valence": 0.17, "under_conduction": 3.04}, "from the edges of amorphous Al₂SiO₅, eV": {"over_valence": 1.1, "under_conduction": 4.62}, "at the fixed atoms of charge +1": {"vertical_level_eV": 1.24, "relaxation_energy_eV": 1.07}}}, {"charges": "0/−1", "eV": {"HSE06": 2.75, "HISS": 3.25, "TASK": 2.0, "r²SCAN": 1.96}, "against GaN": {"in the gap": ["HSE06", "HISS", "TASK", "r²SCAN"]}, "in_HSE06": {"both_charges_can_be_the_lowest": false, "mass_weighted_distortion_angstrom_root_u": 18.6, "note": "The two charges differ in their bonds, so the distortion and any relaxation energy include that rebonding, which may have a barrier.", "from the edges of GaN, eV": {"over_valence": 2.75, "under_conduction": 0.46}, "from the edges of amorphous Al₂SiO₅, eV": {"over_valence": 3.68, "under_conduction": 2.04}, "eV in a cell of twice the area": 2.62}}, {"charges": "0/−2", "eV": {"HSE06": 1.72, "HISS": 2.11, "TASK": 1.15, "r²SCAN": 1.11}, "against GaN": {"in the gap": ["HSE06", "HISS", "TASK", "r²SCAN"]}, "in_HSE06": {"both_charges_can_be_the_lowest": true, "mass_weighted_distortion_angstrom_root_u": 22.5, "note": "The two charges differ in their bonds, so the distortion and any relaxation energy include that rebonding, which may have a barrier.", "from the edges of GaN, eV": {"over_valence": 1.72, "under_conduction": 1.49}, "from the edges of amorphous Al₂SiO₅, eV": {"over_valence": 2.65, "under_conduction": 3.07}, "eV in a cell of twice the area": 1.71}}, {"charges": "−1/−2", "eV": {"HSE06": 0.69, "HISS": 0.98, "TASK": 0.29, "r²SCAN": 0.27}, "against GaN": {"in the gap": ["HSE06", "HISS", "TASK", "r²SCAN"]}, "in_HSE06": {"both_charges_can_be_the_lowest": false, "mass_weighted_distortion_angstrom_root_u": 10.2, "note": "The two charges differ in their bonds, so the distortion and any relaxation energy include that rebonding, which may have a barrier.", "from the edges of GaN, eV": {"over_valence": 0.69, "under_conduction": 2.52}, "from the edges of amorphous Al₂SiO₅, eV": {"over_valence": 1.62, "under_conduction": 4.1}, "at the fixed atoms of charge −1": {"vertical_level_eV": 2.95, "relaxation_energy_eV": 2.27}, "eV in a cell of twice the area": 0.8}}], "U = E(q+1) + E(q−1) − 2E(q), in eV, by q": {"+1": {"HSE06": 0.76, "HISS": 0.69, "TASK": 0.56}, "0": {"HSE06": 2.58, "HISS": 2.89, "TASK": 2.36, "r²SCAN": 2.2}, "−1": {"HSE06": -2.06, "HISS": -2.27, "TASK": -1.71, "r²SCAN": -1.69}}, "charge_states": [{"charge": "+2", "formation_energy_eV": {"HSE06": 0.21, "HISS": -0.61}, "in_HSE06": {"net_spin_moment_mu_B": 2, "atoms": [{"atom": "O276", "bonds_angstrom": {"Si269": 1.601, "Al229": 1.771, "Al231": 2.025}, "bond_angles_degrees": [96.8, 112.5, 146.9], "iao_charge": -0.89}, {"atom": "N4", "bonds_angstrom": {"O210": 1.244, "Ga18": 2.151, "Ga22": 2.153}, "bond_angles_degrees": [116.4, 117.1, 118.6], "iao_charge": -0.09, "iao_charge_in_the_clean_stack": -0.87}, {"atom": "O210", "bonds_angstrom": {"N4": 1.244, "Si269": 1.833}, "bond_angles_degrees": [124.3], "iao_charge": -0.2, "iao_charge_in_the_clean_stack": -0.9}, {"atom": "Ga19", "bonds_angstrom": {"N34": 1.855, "N14": 1.873, "N5": 1.88}, "bond_angles_degrees": [116.5, 117.5, 119.0], "iao_charge": 0.9, "iao_charge_in_the_clean_stack": 0.85}, {"atom": "Si269", "bonds_angstrom": {"O180": 1.534, "O276": 1.601, "O273": 1.611, "O210": 1.833}, "bond_angles_degrees": [88.4, 98.6, 107.3, 114.9, 119.0, 123.6], "iao_charge": 1.8, "iao_charge_in_the_clean_stack": 1.7}, {"atom": "Al174", "bonds_angstrom": {"O270": 1.654, "O266": 1.787, "O171": 1.887, "O250": 1.965}, "bond_angles_degrees": [82.6, 89.1, 111.3, 116.5, 119.6, 126.4], "iao_charge": 1.38, "iao_charge_in_the_clean_stack": 1.35}, {"atom": "O211", "bonds_angstrom": {"Si215": 1.621, "Al261": 1.74}, "bond_angles_degrees": [124.4], "iao_charge": -0.9, "iao_charge_in_the_clean_stack": -0.88}, {"atom": "Al178", "bonds_angstrom": {"O219": 1.772, "O218": 1.784, "O216": 1.838, "O185": 1.892}, "bond_angles_degrees": [89.9, 95.3, 102.2, 115.1, 121.0, 135.1], "iao_charge": 1.38, "iao_charge_in_the_clean_stack": 1.35}], "new_bonds_angstrom": {"N4–O210": 1.24, "O217–Al222": 2.17, "O219–Al232": 2.26, "Al229–O276": 1.77, "Al231–O256": 2.11, "Al231–O276": 2.03, "Si269–O276": 1.6}, "broken_bonds_angstrom": {"N4–Ga19": 2.38, "N4–Si269": 2.73, "Al174–O211": 2.51, "Al178–O241": 2.71, "O210–Al229": 3.9, "O210–Al231": 3.32, "O219–Al222": 2.78}, "largest_move_of_a_host_atom_angstrom": {"within 5 Å": 2.54, "beyond": 0.41}, "hirshfeld_spins": {"N4": 0.9, "O210": 0.55}, "hyperfine_couplings_MHz": [{"atom": "Ga22", "isotope": "Ga-69", "isotropic": -83.5, "principal_values": [-92.3, -92.1, -66.0]}, {"atom": "O210", "isotope": "O-17", "isotropic": -42.7, "principal_values": [-86.8, -51.6, 10.3]}, {"atom": "Ga18", "isotope": "Ga-69", "isotropic": -64.7, "principal_values": [-73.2, -72.8, -47.9]}, {"atom": "N4", "isotope": "N-14", "isotropic": 19.0, "principal_values": [-11.0, 26.4, 41.6]}], "localised_orbitals": [{"eV": 0.43, "spin": "down", "filling": 0.0, "share_on_the_near_atoms": 0.78, "largest_shares": {"N4": 0.35, "O210": 0.28}}, {"eV": 0.52, "spin": "down", "filling": 0.0, "share_on_the_near_atoms": 0.77, "largest_shares": {"N4": 0.47, "O210": 0.21}}], "included_correction_for_periodic_images_eV": 0.37, "near_atoms_angstrom": {"O276": [-0.01, 0.0, -0.06], "Si269": [0.2, 1.57, -0.26], "Al229": [0.68, -1.53, 0.52], "Al231": [-1.95, -0.5, 0.19], "O237": [-0.95, -2.15, 0.06], "O239": [-2.16, 1.27, 0.06], "O210": [-0.33, 2.13, 1.4], "O273": [1.72, 1.91, 0.16], "O180": [-0.27, 2.23, -1.57], "N3": [0.87, -1.35, 2.37], "N4": [0.12, 1.68, 2.47], "O257": [2.23, -2.12, 0.17], "N13": [-2.12, -0.54, 2.23], "Ga18": [-0.48, -0.29, 3.09], "O256": [-2.54, -0.66, -1.83], "Al177": [3.36, 1.12, 0.18], "O190": [3.01, 0.84, -1.78], "O216": [1.6, -0.93, -3.69], "O218": [-0.8, 1.38, -4.01], "Al261": [-2.32, -1.48, -3.35], "Ga22": [2.11, 2.31, 3.01], "Al178": [0.22, 0.0, -4.48], "O219": [-0.86, -1.38, -4.2], "N14": [-3.02, 2.54, 2.35], "Ga19": [-1.5, 3.29, 3.14], "O250": [-2.59, -3.33, -3.3], "N5": [-0.83, 4.85, 2.34], "O211": [-3.78, -1.19, -4.26], "N34": [-1.27, 3.05, 4.96], "O185": [0.57, 0.62, -6.23], "Si215": [-4.03, 0.1, -5.21], "Al174": [-4.29, -3.64, -4.23], "O266": [5.57, -3.12, -3.68], "O171": [-4.39, -5.1, -3.03], "O270": [-4.04, -4.01, -5.82]}}, "change of HSE06's formation energy in a cell of twice the area, eV": 0.07}, {"charge": "+1", "formation_energy_eV": {"HSE06": -0.37, "HISS": -0.93, "r²SCAN": -0.07}, "in_HSE06": {"net_spin_moment_mu_B": 1, "atoms": [{"atom": "O276", "bonds_angstrom": {"Si269": 1.606, "Al229": 1.766, "Al231": 2.019}, "bond_angles_degrees": [97.1, 113.3, 145.1], "iao_charge": -0.89}, {"atom": "N4", "bonds_angstrom": {"O210": 1.333, "Ga19": 1.987, "Ga18": 2.086, "Ga22": 2.118}, "bond_angles_degrees": [86.6, 108.6, 114.6, 114.7, 114.9, 116.3], "iao_charge": -0.34, "iao_charge_in_the_clean_stack": -0.87}, {"atom": "O210", "bonds_angstrom": {"N4": 1.333, "Si269": 1.712}, "bond_angles_degrees": [125.4], "iao_charge": -0.33, "iao_charge_in_the_clean_stack": -0.9}, {"atom": "Si269", "bonds_angstrom": {"O180": 1.541, "O276": 1.606, "O273": 1.608, "O210": 1.712}, "bond_angles_degrees": [94.2, 102.4, 109.1, 114.5, 115.6, 118.5], "iao_charge": 1.81, "iao_charge_in_the_clean_stack": 1.7}, {"atom": "Al178", "bonds_angstrom": {"O219": 1.765, "O218": 1.781, "O216": 1.841, "O185": 1.898}, "bond_angles_degrees": [89.5, 95.4, 101.9, 116.0, 118.9, 136.0], "iao_charge": 1.38, "iao_charge_in_the_clean_stack": 1.35}, {"atom": "O241", "bonds_angstrom": {"Si209": 1.629, "Al176": 1.741}, "bond_angles_degrees": [120.6], "iao_charge": -0.91, "iao_charge_in_the_clean_stack": -0.88}, {"atom": "Al229", "bonds_angstrom": {"O257": 1.707, "O276": 1.766, "O237": 1.804, "N3": 1.864}, "bond_angles_degrees": [82.3, 98.8, 105.9, 112.3, 125.8, 130.5], "iao_charge": 1.31, "iao_charge_in_the_clean_stack": 1.31}, {"atom": "Al231", "bonds_angstrom": {"O239": 1.776, "O207": 1.91, "O237": 1.948, "N13": 2.016, "O276": 2.019, "O256": 2.179}, "iao_charge": 1.26, "iao_charge_in_the_clean_stack": 1.28}], "new_bonds_angstrom": {"N4–O210": 1.33, "O217–Al222": 2.21, "Al229–O276": 1.77, "Al231–O256": 2.18, "Al231–O276": 2.02, "Si269–O276": 1.61}, "broken_bonds_angstrom": {"N4–Si269": 2.71, "Al178–O241": 2.65, "O210–Al229": 3.95, "O210–Al231": 3.26, "O219–Al222": 2.73, "O239–Si269": 2.52}, "largest_move_of_a_host_atom_angstrom": {"within 5 Å": 2.52, "beyond": 0.37}, "hirshfeld_spins": {"N4": 0.33, "O210": 0.33, "O239": 0.06}, "hyperfine_couplings_MHz": [{"atom": "O210", "isotope": "O-17", "isotropic": -41.1, "principal_values": [-174.1, 24.6, 26.0]}, {"atom": "Ga22", "isotope": "Ga-69", "isotropic": -80.0, "principal_values": [-98.6, -97.5, -43.9]}, {"atom": "Ga18", "isotope": "Ga-69", "isotropic": -60.5, "principal_values": [-77.4, -75.7, -28.4]}, {"atom": "N4", "isotope": "N-14", "isotropic": 12.8, "principal_values": [-8.6, -7.3, 54.3]}], "localised_orbitals": [{"eV": 0.82, "spin": "down", "filling": 0.0, "share_on_the_near_atoms": 0.75, "largest_shares": {"O210": 0.3, "N4": 0.3, "O239": 0.06, "Ga22": 0.05}}], "included_correction_for_periodic_images_eV": 0.09, "near_atoms_angstrom": {"O276": [0.0, -0.02, -0.04], "Si269": [0.24, 1.56, -0.2], "Al229": [0.69, -1.54, 0.53], "Al231": [-1.94, -0.5, 0.23], "O237": [-0.94, -2.17, 0.07], "O210": [-0.4, 2.18, 1.25], "O239": [-2.24, 1.24, 0.04], "O273": [1.77, 1.9, 0.19], "O180": [-0.22, 2.18, -1.54], "N3": [0.88, -1.35, 2.38], "Ga18": [-0.42, -0.15, 3.03], "N4": [-0.03, 1.82, 2.48], "O257": [2.25, -2.13, 0.17], "N13": [-2.1, -0.54, 2.24], "O256": [-2.53, -0.68, -1.86], "Al177": [3.4, 1.12, 0.22], "O190": [3.03, 0.84, -1.77], "O207": [-3.8, -0.93, 0.17], "Al176": [0.19, 2.62, -3.13], "O216": [1.61, -0.93, -3.67], "Ga22": [1.99, 2.26, 2.95], "O218": [-0.79, 1.4, -4.0], "Al178": [0.25, 0.03, -4.46], "O219": [-0.83, -1.35, -4.23], "O241": [1.75, 2.07, -3.69], "Ga19": [-1.35, 3.15, 3.15], "Si209": [3.07, 2.22, -2.75], "O185": [0.59, 0.65, -6.22]}}, "higher_forms_without_the_electronic_search": {"r²SCAN": [{"eV_higher": 1.61, "net_spin_moment_mu_B": 1, "new_bonds_angstrom": {"Al178–O276": 2.1, "O180–O276": 1.33, "O198–Al246": 2.04, "O204–Si269": 1.83, "O219–Al232": 2.17, "Al231–O256": 2.16}, "broken_bonds_angstrom": {"O154–Al235": 2.97, "Al174–O211": 2.64, "Al178–O241": 2.59, "O204–Al220": 2.34, "O219–Al222": 2.84}}, {"eV_higher": 1.89, "net_spin_moment_mu_B": 1, "new_bonds_angstrom": {"Al176–O276": 1.89, "O180–O276": 1.34, "O217–Al222": 2.19, "O219–Al232": 2.18, "Si269–O276": 1.9}, "broken_bonds_angstrom": {"Al174–O211": 2.49, "Al178–O241": 2.62, "O180–Si269": 2.84, "O219–Al222": 2.82}}]}}, {"charge": "0", "formation_energy_eV": {"HSE06": -0.2, "HISS": -0.57, "r²SCAN": -0.31}, "in_HSE06": {"net_spin_moment_mu_B": 0, "atoms": [{"atom": "O276", "bonds_angstrom": {"Si269": 1.617, "Al229": 1.763, "Al231": 1.994}, "bond_angles_degrees": [97.3, 112.7, 144.5], "iao_charge": -0.89}, {"atom": "N4", "bonds_angstrom": {"O210": 1.447, "Ga19": 1.957, "Ga18": 1.958, "Ga22": 1.96}, "bond_angles_degrees": [79.3, 113.4, 114.2, 114.3, 115.1, 116.0], "iao_charge": -0.49, "iao_charge_in_the_clean_stack": -0.87}, {"atom": "Si269", "bonds_angstrom": {"O180": 1.55, "O273": 1.615, "O276": 1.617, "O210": 1.643}, "bond_angles_degrees": [98.9, 104.2, 108.7, 112.1, 112.9, 118.7], "iao_charge": 1.81, "iao_charge_in_the_clean_stack": 1.7}, {"atom": "O210", "bonds_angstrom": {"N4": 1.447, "Si269": 1.643}, "bond_angles_degrees": [120.5], "iao_charge": -0.56, "iao_charge_in_the_clean_stack": -0.9}, {"atom": "Al229", "bonds_angstrom": {"O257": 1.711, "O276": 1.763, "O237": 1.807, "N3": 1.862}, "bond_angles_degrees": [82.3, 99.6, 105.5, 112.1, 125.9, 130.0], "iao_charge": 1.31, "iao_charge_in_the_clean_stack": 1.31}, {"atom": "Al231", "bonds_angstrom": {"O239": 1.759, "O207": 1.896, "O237": 1.959, "N13": 1.978, "O276": 1.994}, "iao_charge": 1.27, "iao_charge_in_the_clean_stack": 1.28}, {"atom": "O239", "bonds_angstrom": {"Si262": 1.594, "Al231": 1.759}, "bond_angles_degrees": [146.7], "iao_charge": -0.93, "iao_charge_in_the_clean_stack": -0.89}], "new_bonds_angstrom": {"N4–O210": 1.45, "Al229–O276": 1.76, "Al231–O276": 1.99, "Si269–O276": 1.62}, "broken_bonds_angstrom": {"N4–Si269": 2.68, "O210–Al229": 3.95, "O210–Al231": 3.21, "O239–Si269": 2.6}, "largest_move_of_a_host_atom_angstrom": {"within 5 Å": 2.55, "beyond": 0.14}, "included_correction_for_periodic_images_eV": 0.0, "near_atoms_angstrom": {"O276": [0.0, 0.0, 0.0], "Si269": [0.23, 1.6, -0.1], "Al229": [0.71, -1.52, 0.55], "Al231": [-1.91, -0.49, 0.29], "O237": [-0.91, -2.16, 0.08], "O210": [-0.44, 2.19, 1.28], "O239": [-2.34, 1.19, -0.03], "O273": [1.78, 1.92, 0.21], "O180": [-0.23, 2.19, -1.46], "N3": [0.88, -1.34, 2.4], "Ga18": [-0.41, -0.08, 3.02], "O257": [2.27, -2.09, 0.17], "N4": [0.05, 1.77, 2.57], "N13": [-2.09, -0.55, 2.26], "O256": [-2.49, -0.69, -2.01], "Al177": [3.4, 1.15, 0.25], "O190": [3.07, 0.85, -1.74], "O207": [-3.73, -0.98, 0.09], "Si262": [-2.92, 2.55, 0.57], "Ga22": [1.92, 2.25, 2.94], "Ga19": [-1.29, 3.09, 3.11]}}, "change of HSE06's formation energy in a cell of twice the area, eV": -0.01, "higher_forms_without_the_electronic_search": {"r²SCAN": [{"eV_higher": 0.82, "net_spin_moment_mu_B": 0, "new_bonds_angstrom": {"N3–O257": 1.51, "Al178–O276": 1.84, "O191–Si205": 1.91, "Al206–O249": 2.06, "Al208–O276": 1.87, "O217–Al222": 1.97, "O219–Al232": 2.01, "O225–Al230": 1.91, "Al229–O276": 1.69}, "broken_bonds_angstrom": {"N3–Al229": 2.7, "Al174–O211": 2.73, "Al178–O185": 3.28, "Al178–O241": 2.78, "O191–Al230": 2.46, "O219–Al222": 3.04, "O239–Si269": 2.83, "Al246–O260": 2.99, "O257–Si275": 2.55}}, {"eV_higher": 2.03, "net_spin_moment_mu_B": 0, "new_bonds_angstrom": {"Al178–O276": 1.78, "O180–O276": 1.48, "O204–Si269": 1.85, "O217–Al222": 2.12, "O219–Al232": 2.03, "Al231–O256": 2.18}, "broken_bonds_angstrom": {"Al174–O211": 2.62, "Al178–O185": 2.93, "Al178–O241": 2.91, "O204–Al220": 2.32, "O219–Al222": 2.95}}, {"eV_higher": 2.29, "net_spin_moment_mu_B": 0, "new_bonds_angstrom": {"O190–O276": 1.51, "Al208–O276": 1.86, "Si209–O276": 1.71, "O217–Al222": 2.21}, "broken_bonds_angstrom": {"O190–Si209": 2.74, "O219–Al222": 2.62}}]}}, {"charge": "−1", "formation_energy_eV": {"HSE06": 2.54, "HISS": 2.68, "r²SCAN": 1.65}, "in_HSE06": {"net_spin_moment_mu_B": 1, "atoms": [{"atom": "O276", "bonds_angstrom": {"Al178": 1.818, "Al229": 1.928}, "bond_angles_degrees": [156.6], "iao_charge": -0.54}, {"atom": "Al174", "bonds_angstrom": {"O270": 1.65, "O266": 1.778, "O171": 1.83, "O250": 1.893}, "bond_angles_degrees": [83.4, 92.3, 112.7, 118.0, 118.9, 125.9], "iao_charge": 1.38, "iao_charge_in_the_clean_stack": 1.35}, {"atom": "O211", "bonds_angstrom": {"Si215": 1.611, "Al261": 1.707}, "bond_angles_degrees": [128.3], "iao_charge": -0.91, "iao_charge_in_the_clean_stack": -0.88}, {"atom": "Al178", "bonds_angstrom": {"O219": 1.754, "O216": 1.775, "O276": 1.818, "O218": 1.82}, "bond_angles_degrees": [82.0, 101.3, 107.1, 110.7, 119.7, 133.2], "iao_charge": 1.4, "iao_charge_in_the_clean_stack": 1.35}, {"atom": "O185", "bonds_angstrom": {"Si255": 1.586, "Al235": 1.768}, "bond_angles_degrees": [117.0], "iao_charge": -0.94, "iao_charge_in_the_clean_stack": -0.87}, {"atom": "O241", "bonds_angstrom": {"Si209": 1.595, "Al176": 1.723}, "bond_angles_degrees": [122.3], "iao_charge": -0.93, "iao_charge_in_the_clean_stack": -0.88}, {"atom": "O219", "bonds_angstrom": {"Al261": 1.706, "Al178": 1.754, "Al232": 1.992}, "bond_angles_degrees": [93.6, 119.3, 145.5], "iao_charge": -0.92, "iao_charge_in_the_clean_stack": -0.91}, {"atom": "Al222", "bonds_angstrom": {"O263": 1.766, "O248": 1.784, "O267": 1.807, "O216": 1.892, "O217": 2.072}, "iao_charge": 1.36, "iao_charge_in_the_clean_stack": 1.36}], "new_bonds_angstrom": {"Al178–O276": 1.82, "O191–Si205": 1.91, "Al206–O249": 2.04, "O217–Al222": 2.07, "O219–Al232": 1.99, "Al229–O276": 1.93}, "broken_bonds_angstrom": {"Al174–O211": 2.73, "Al178–O185": 3.5, "Al178–O241": 2.96, "O219–Al222": 2.98, "O239–Si269": 2.69, "Al246–O260": 3.0}, "largest_move_of_a_host_atom_angstrom": {"within 5 Å": 1.38, "beyond": 0.58}, "hirshfeld_spins": {"O276": 0.71, "O210": 0.14}, "hyperfine_couplings_MHz": [{"atom": "O276", "isotope": "O-17", "isotropic": -53.5, "principal_values": [-298.6, 68.9, 69.1]}, {"atom": "O210", "isotope": "O-17", "isotropic": -49.9, "principal_values": [-105.1, -22.4, -22.2]}, {"atom": "O216", "isotope": "O-17", "isotropic": -23.4, "principal_values": [-60.3, -5.1, -4.9]}, {"atom": "Al178", "isotope": "Al-27", "isotropic": -31.6, "principal_values": [-33.3, -32.8, -28.7]}], "localised_orbitals": [{"eV": 2.25, "spin": "down", "filling": 0.0, "share_on_the_near_atoms": 0.95, "largest_shares": {"O276": 0.67, "O210": 0.14}}], "included_correction_for_periodic_images_eV": 0.08, "near_atoms_angstrom": {"O210": [-0.22, 0.1, 0.28], "Al229": [0.66, -1.48, 0.28], "Si269": [0.18, 1.69, 0.33], "O276": [0.71, -0.76, -1.5], "Al231": [-2.03, -0.49, 0.39], "O237": [-1.06, -2.13, 0.06], "O180": [-0.34, 2.22, -1.09], "O273": [1.78, 1.93, 0.24], "O239": [-2.46, 1.2, 0.15], "N3": [0.86, -1.3, 2.27], "N4": [-0.01, 1.85, 2.14], "Ga18": [-0.41, 0.0, 2.88], "N13": [-2.16, -0.54, 2.32], "O257": [2.19, -2.36, 0.25], "Al178": [0.13, -0.46, -3.2], "O256": [-2.74, -0.67, -1.84], "Al177": [3.4, 1.1, 0.29], "O190": [3.14, 0.81, -1.67], "Al176": [0.15, 2.53, -2.69], "O218": [-0.66, 1.13, -3.61], "O216": [1.71, -1.17, -3.6], "O219": [-0.96, -1.73, -3.72], "O241": [1.66, 2.08, -3.38], "Al261": [-2.59, -1.68, -3.22], "Si209": [3.04, 2.21, -2.59], "O263": [0.61, -3.76, -3.98], "O250": [-2.76, -3.52, -3.24], "Al222": [1.67, -2.62, -4.81], "Al232": [-1.1, -3.58, -4.43], "O211": [-3.78, -1.26, -4.36], "O248": [3.26, -3.36, -4.48], "Si215": [-3.95, 0.12, -5.17], "O185": [0.56, 0.77, -6.45], "O267": [1.89, -1.47, -6.18], "Si255": [1.93, 0.07, -6.83], "Al174": [-4.32, -3.94, -4.22], "O266": [5.63, -3.2, -3.71], "O171": [-4.47, -5.29, -3.0], "O217": [1.32, -3.75, -6.51], "Al235": [-0.11, 1.91, -7.61], "O270": [-4.02, -4.13, -5.84]}}, "change of HSE06's formation energy in a cell of twice the area, eV": -0.15}, {"charge": "−2", "formation_energy_eV": {"HSE06": 3.23, "HISS": 3.66, "r²SCAN": 1.91}, "in_HSE06": {"net_spin_moment_mu_B": 0, "atoms": [{"atom": "O276", "bonds_angstrom": {"Al178": 1.794, "Al229": 1.843, "Al208": 1.904}, "bond_angles_degrees": [95.2, 123.2, 140.5], "iao_charge": -0.91}, {"atom": "Al174", "bonds_angstrom": {"O270": 1.658, "O266": 1.768, "O171": 1.839, "O250": 1.888}, "bond_angles_degrees": [83.0, 92.7, 110.8, 118.8, 120.2, 125.6], "iao_charge": 1.38, "iao_charge_in_the_clean_stack": 1.35}, {"atom": "O211", "bonds_angstrom": {"Si215": 1.606, "Al261": 1.713}, "bond_angles_degrees": [127.4], "iao_charge": -0.91, "iao_charge_in_the_clean_stack": -0.88}, {"atom": "Al178", "bonds_angstrom": {"O216": 1.752, "O219": 1.762, "O276": 1.794, "O218": 1.872}, "bond_angles_degrees": [83.3, 102.6, 105.7, 115.9, 122.2, 125.2], "iao_charge": 1.39, "iao_charge_in_the_clean_stack": 1.35}, {"atom": "O185", "bonds_angstrom": {"Si255": 1.587, "Al235": 1.76}, "bond_angles_degrees": [117.7], "iao_charge": -0.94, "iao_charge_in_the_clean_stack": -0.87}, {"atom": "O241", "bonds_angstrom": {"Si209": 1.595, "Al176": 1.72}, "bond_angles_degrees": [124.4], "iao_charge": -0.93, "iao_charge_in_the_clean_stack": -0.88}, {"atom": "O191", "bonds_angstrom": {"Si205": 1.711, "Al184": 1.763, "Al230": 2.002}, "bond_angles_degrees": [99.6, 100.7, 136.8], "iao_charge": -0.9, "iao_charge_in_the_clean_stack": -0.89}, {"atom": "Si275", "bonds_angstrom": {"O257": 1.607, "O264": 1.619, "O274": 1.659, "N7": 1.801}, "bond_angles_degrees": [98.5, 98.7, 100.3, 104.6, 114.9, 132.6], "iao_charge": 1.66, "iao_charge_in_the_clean_stack": 1.68}], "new_bonds_angstrom": {"Al178–O276": 1.79, "O191–Si205": 1.71, "Al206–O249": 2.02, "Al208–O276": 1.9, "O217–Al222": 2.03, "O219–Al232": 1.95, "Al229–O264": 2.04, "Al229–O276": 1.84}, "broken_bonds_angstrom": {"Al174–O211": 2.7, "Al178–O185": 3.56, "Al178–O241": 2.98, "O191–Si275": 2.83, "O219–Al222": 3.04, "O239–Si269": 2.55, "Al246–O260": 3.08}, "largest_move_of_a_host_atom_angstrom": {"within 5 Å": 1.83, "beyond": 0.86}, "included_correction_for_periodic_images_eV": 0.44, "near_atoms_angstrom": {"O210": [-0.23, 0.14, 0.35], "Al229": [0.73, -1.35, 0.11], "Si269": [0.08, 1.72, 0.36], "Al231": [-1.98, -0.47, 0.44], "O276": [1.05, -0.85, -1.63], "O237": [-1.04, -2.05, 0.0], "O180": [-0.41, 2.26, -1.07], "O264": [2.57, -0.51, 0.41], "O273": [1.66, 2.08, 0.28], "O239": [-2.43, 1.23, 0.22], "N3": [0.86, -1.29, 2.33], "N4": [-0.04, 1.89, 2.19], "Ga18": [-0.39, 0.02, 2.88], "Al178": [0.18, -0.58, -3.18], "N13": [-2.16, -0.52, 2.36], "Al177": [3.15, 1.16, 0.3], "O257": [1.83, -2.84, 0.23], "O256": [-2.76, -0.58, -1.91], "Al176": [0.15, 2.45, -2.67], "O190": [3.23, 0.84, -1.58], "Al208": [2.79, -0.81, -2.41], "Si275": [3.2, -2.01, 0.39], "O218": [-0.64, 1.05, -3.6], "O219": [-0.99, -1.83, -3.63], "O241": [1.68, 1.98, -3.31], "O216": [1.66, -1.18, -3.88], "Al261": [-2.63, -1.73, -3.17], "O274": [3.85, -1.98, -1.14], "Si209": [3.07, 2.19, -2.56], "N7": [3.94, -2.08, 2.03], "Al184": [-4.35, -2.79, 0.31], "O250": [-2.78, -3.58, -3.21], "O211": [-3.77, -1.35, -4.39], "Al230": [5.14, -3.06, -1.75], "Si215": [-3.95, 0.05, -5.15], "O185": [0.58, 0.71, -6.47], "O191": [5.55, -3.56, 0.14], "Si205": [4.93, -5.15, 0.2], "Si255": [1.95, 0.01, -6.87], "Al174": [-4.37, -3.97, -4.16], "O266": [5.59, -3.24, -3.62], "O171": [-4.49, -5.34, -2.93], "Al235": [-0.1, 1.87, -7.61], "O270": [-4.06, -4.15, -5.78]}}, "change of HSE06's formation energy in a cell of twice the area, eV": -0.04, "higher_forms_without_the_electronic_search": {"HSE06": [{"eV_higher": 0.09, "net_spin_moment_mu_B": 0, "new_bonds_angstrom": {"Al178–O276": 1.81, "O191–Si205": 1.84, "Al206–O249": 2.01, "Al208–O276": 1.96, "O217–Al222": 2.04, "O219–Al232": 1.96, "Al229–O276": 1.83}, "broken_bonds_angstrom": {"Al174–O211": 2.72, "Al178–O185": 3.63, "Al178–O241": 3.06, "O219–Al222": 3.05, "O239–Si269": 2.74, "Al246–O260": 3.07}}], "r²SCAN": [{"eV_higher": 0.03, "net_spin_moment_mu_B": 0, "new_bonds_angstrom": {"Al178–O276": 1.81, "O191–Si205": 1.85, "Al206–O249": 2.03, "Al208–O276": 1.96, "O217–Al222": 2.04, "O219–Al232": 1.96, "Al229–O276": 1.83}, "broken_bonds_angstrom": {"Al174–O211": 2.7, "Al178–O185": 3.61, "Al178–O241": 3.05, "O219–Al222": 3.05, "O239–Si269": 2.73, "Al246–O260": 3.05}}, {"eV_higher": 0.1, "net_spin_moment_mu_B": 0, "new_bonds_angstrom": {"Al177–O257": 1.98, "Al178–O276": 1.81, "O191–Si205": 1.69, "Al206–O249": 2.03, "Al208–O276": 1.88, "O217–Al222": 2.02, "O219–Al232": 1.95, "O225–Al230": 2.03, "Al229–O276": 1.82}, "broken_bonds_angstrom": {"Al174–O211": 2.81, "Al178–O185": 3.56, "Al178–O241": 3.06, "O191–Al230": 2.34, "O191–Si275": 2.58, "O219–Al222": 3.03, "O239–Si269": 2.81, "Al246–O260": 3.03}}, {"eV_higher": 0.15, "net_spin_moment_mu_B": 0, "new_bonds_angstrom": {"Al178–O276": 1.75, "O191–Si205": 1.95, "Al206–O249": 2.13, "O217–Al222": 2.08, "O219–Al232": 2.0, "Si269–O276": 1.64}, "broken_bonds_angstrom": {"N4–Si269": 3.37, "Al174–O211": 2.66, "Al178–O185": 3.33, "Al178–O241": 2.94, "O219–Al222": 3.0, "O239–Si269": 3.06, "Al246–O260": 2.81}}, {"eV_higher": 0.24, "net_spin_moment_mu_B": 0, "new_bonds_angstrom": {"Al178–O276": 1.75, "O217–Al222": 2.08, "O219–Al232": 1.98, "Si269–O276": 1.63}, "broken_bonds_angstrom": {"N4–Si269": 3.42, "Al174–O211": 2.59, "Al178–O185": 3.23, "Al178–O241": 2.91, "O219–Al222": 2.99, "O239–Si269": 2.96}}, {"eV_higher": 0.83, "net_spin_moment_mu_B": 0, "new_bonds_angstrom": {"Al177–O276": 1.98, "O191–Si205": 1.89, "Al208–O276": 1.88, "Al229–O276": 1.78}, "broken_bonds_angstrom": {"O239–Si269": 2.65}}]}}], "charges_tried_and_not_held": {"r²SCAN": {"+2": "a hole lay in the stack's own filled states, wholly or in part"}}, "agreement_of_the_functionals": {"formation_energies_of_one_sign": "4 of 5"}, "run_times": ["r²SCAN relaxation in our DFT code (275 atoms): 123 s on 16 vCPUs (AMD EPYC).", "search of the defect's forms with the learned potential PET-MAD, 2 runs (276 atoms): 470 to 816 s each on 16 vCPUs (AMD EPYC).", "r²SCAN single point with a search for lower states in our DFT code (275 atoms): 134 s on 16 vCPUs (AMD EPYC).", "r²SCAN rough single points on the proposed forms in our DFT code, 7 runs (276 atoms): 164 to 276 s each on 16 vCPUs (AMD EPYC 9755, Intel Xeon, Intel Xeon 6975P-C).", "r²SCAN relaxation in our DFT code, 36 runs (275 to 276 atoms): 11 to 41 s each on one H100.", "relaxations with a learned potential, and not DFT, 8 runs (276 atoms): 12 to 25 s each on one shared H100.", "r²SCAN single point with a search for lower states in our DFT code, 7 runs (276 atoms): 14 to 23 s each on one H100.", "HSE06 relaxation in our DFT code (275 atoms): 426 s on 16 vCPUs (AMD EPYC).", "HSE06 single point with a search for lower states in our DFT code (275 atoms): 43 s on one H200.", "HSE06 relaxation in our DFT code, 14 runs (276 to 551 atoms): 18 to 119 s each on one H100.", "HSE06 single point with a search for lower states in our DFT code, 9 runs (276 atoms): 39 to 121 s each on one H100.", "HISS single point with a search for lower states in our DFT code, 6 runs (275 to 276 atoms): 54 to 113 s each on one H100.", "TASK single point with a search for lower states in our DFT code, 5 runs (276 atoms): 13 to 37 s each on one H100.", "TASK single point with a search for lower states in our DFT code (275 atoms): 131 s on 16 vCPUs (AMD EPYC).", "HSE06 relaxation in our DFT code (550 atoms): 34 s on one H200."]}